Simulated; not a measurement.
{"formula": "YMn2Si", "space_group": "R3m", "property": "plasma frequency and Fermi velocity", "method": {"name": "r²SCAN", "program": "The DFT code and BoltzTraP2 26.3.1", "known_error": "In our tests on 28 metals, its plasma frequencies missed the measured ones by 13% in the median and were mostly too high, most of all in the magnets Fe and FeSn, at 1.7 and 2.6 times the measured."}, "notes": ["BoltzTraP2 interpolated the bands from 169 irreducible k-points. The sums over the Fermi surface are at 300 K, without spin–orbit coupling. The plasma frequency is Drude's, unscreened. All electrons are taken to have one mean free path λ, which isn't calculated. Correlations that make electrons heavier are left out.", "These are the figures of the magnetic order that is given, and can change much with that order.", "The remaining notes are on the crystal's structure and ground state.", "r²SCAN can give a metal moments that are too large, or that the real one lacks, and can choose the wrong order.", "r²SCAN's large moments on Mn made several metals' volumes over 5% too large in our tests."], "structure": {"cell": {"a": 4.106, "c": 15.185}, "sites": [["Y", "3a", 0, 0, 0], ["Mn", "3a", 0, 0, 0.2011], ["Mn", "3a", 0, 0, 0.5034], ["Si", "3a", 0, 0, 0.7906]], "relaxed_in": "r²SCAN", "starting_structure": "a calculated one from the Alexandria database"}, "values": {"plasma_frequency_eV": 1.68, "rms_fermi_velocity_1e5_m_per_s": 2.11, "resistivity_times_mean_free_path_1e-16_ohm_m2": 40.7, "lowest_plasma_frequency_eV": 1.05, "highest_plasma_frequency_eV": 1.92, "resistivity_times_mean_free_path_along_best_axis_1e-16_ohm_m2": 30.2, "resistivity_times_mean_free_path_along_worst_axis_1e-16_ohm_m2": 132}, "ground_state": {"method": "r²SCAN", "program": "dft", "energy_above_hull_meV_per_atom": 102, "magnetic_order": "antiferromagnetic"}, "notes_on_the_results": {"notes": ["The plasma frequency is 1.92 eV in the ab plane and 1.05 along c, with a root mean square of 1.68. On their own k-mesh, these sums have 0.45 states per eV and atom at the Fermi level.", "The resistivity times λ is 30.2 × 10⁻¹⁶ Ω m² in the ab plane and 132 along c, with a harmonic mean of 40.7."]}, "run_times": {"this_property": ["r²SCAN single point with band energies, 3 runs (8 atoms, 722 k-points, spin-polarised): from 24 s (bands at 66 k-points) to 44 s (bands at 320 k-points) on 16 vCPUs, summing to 1.7 min.", "BoltzTraP2, band interpolation and Boltzmann transport, 2 runs (8 atoms, 10 bands): 4 s (66 irreducible k-points) and 5 s (169 irreducible k-points) on 4 vCPUs (AMD EPYC).", "Together these used 28 vCPU-minutes."]}}